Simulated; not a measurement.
{"formula": "MgMnSi2O6", "space_group": "Pbca", "property": "effective masses", "method": {"name": "r²SCAN+U without spin–orbit coupling or phonons, as the bare bands' conductivity masses, averaged over each edge's carriers at 300 K", "program": "The DFT code and BoltzTraP2 26.3.1"}, "notes": ["A carrier's mass is the harmonic mean over directions.", "The distance to the next band is the least at one k-point, among the states within 0.1 eV of the edge.", "The moments are held in their order, which a real crystal may have lost at 300 K. Another order, even of nearly the same energy, can halve or double a heavy mass.", "Values are capped at 50 mₑ. A heavier mass is only rough, and the interpolation's noise can make it far too light.", "These masses can depend strongly on the U, and with the same U two codes differed by a quarter in one of our tests. Real carriers in such a crystal may hop as small polarons, which are left out.", "Coordinates of k are in the reciprocal axes of the conventional cell.", "The remaining notes are on the crystal's structure and ground state.", "In our tests on oxides of divalent Mn or Ni, the gap in r²SCAN with a U was mostly too narrow, by up to 1.8 eV.", "r²SCAN+U can choose the wrong magnetic order, or give one to a crystal that really has none."], "caution": "Some of these results are doubtful; see the notes after them.", "values": {"electron_mass_mₑ": 0.47, "electron_masses_by_direction_mₑ": {"along a": 0.45, "along c": 0.48, "along b": 0.49}, "electron_density_of_states_mass_mₑ": 0.47, "effective_density_of_conduction_states_at_300_K_per_cm3": 8e+18, "conduction_bottom_at": "Γ", "distance_to_the_next_conduction_band_of_its_spin_eV": 0.31, "hole_mass_mₑ": "over 50", "hole_masses_by_direction_mₑ": {"along c": "over 50", "along a": "over 50", "along b": "over 50"}, "hole_density_of_states_mass_mₑ": 26, "effective_density_of_valence_states_at_300_K_per_cm3": 3.4e+21, "valence_top_at": "near k = (0.24, 0.5, 0.35)", "distance_to_the_next_valence_band_of_its_spin_eV": 0.0}, "structure": {"cell": {"a": 5.263, "b": 18.434, "c": 8.908}, "sites": [["Mg", "8c", 0.1215, 0.1249, 0.1547], ["Mn", "8c", 0.1241, 0.1228, 0.5199], ["Si", "8c", 0.0491, 0.7291, 0.6592], ["Si", "8c", 0.208, 0.0243, 0.8379], ["O", "8c", 0.0472, 0.6833, 0.1636], ["O", "8c", 0.05, 0.6908, 0.4984], ["O", "8c", 0.0803, 0.5523, 0.7111], ["O", "8c", 0.1823, 0.1981, 0.734], ["O", "8c", 0.2059, 0.5635, 0.3367], ["O", "8c", 0.211, 0.5632, 0.991]], "relaxed_in": "r²SCAN+U (U = 1.7 eV on Mn)", "starting_structure": "a calculated one from the Materials Project"}, "ground_state": {"method": "r²SCAN+U", "program": "dft", "energy_above_hull_meV_per_atom": 0, "magnetic_order": "antiferromagnetic", "kind_of_order_is_decided_in_this_method": false}, "notes_on_the_results": {"notes": ["Holes, whose edge lies at a point near k = (0.24, 0.5, 0.35): 64 mₑ along c, 65 along a and 150 along b, with a harmonic mean of 79. Their density-of-states mass, with all bands and valleys, is 26.4 mₑ. At the edge's own wavevector, the next band of its spin lies 0.02 eV lower. Among the states within 0.1 eV of the edge, that vertical distance falls to zero.", "A check of the slopes at some points suggests that the interpolation makes the holes about 8% too heavy.", "The remaining notes are on the crystal's structure and ground state.", "The magnetic order is undecided, since the lowest states are too close to rank with confidence.", "The gap depends on the order: in r²SCAN+U and on the same k-points, another state, with a net moment of 1.3 μB per formula unit, has a gap that is 0.15 eV narrower."], "on_the_method": {"known_error": "We have no test on magnets or on bands as narrow as its holes', whose masses depend strongly on the functional and the U, and whose real carriers often hop as small polarons."}}, "run_times": {"this_property": ["r²SCAN+U single point with band energies, 8 runs (80 atoms, 48 k-points, spin-polarised): from 2.4 min (bands at 22 k-points) to 16 min (bands at 160 k-points) on 16 vCPUs (Intel Xeon), summing to 74 min.", "BoltzTraP2, band interpolation and Boltzmann transport (80 atoms, 12 bands, 213 irreducible k-points): 8 s on 4 vCPUs (AMD EPYC).", "Together these used 20 vCPU-hours."]}}